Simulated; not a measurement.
{"formula": "MnAlCr4S8", "space_group": "F-43m", "property": "lattice thermal conductivity", "of": {"temperature_K": 600}, "method": {"name": "the phonons' Boltzmann equation with three-phonon, four-phonon and isotope scattering but none by electrons or spins, and wave-like tunnelling between branches, on forces from r²SCAN", "program": "The DFT code, phono3py 4.13 and FourPhonon 1.3, with our own scripts for the force constants", "known_error": "In our test on six metals, against the lattice's part in published calculations that have the electrons' scattering, three came within 15% and three were about 2 to 4 times too high, and four carbides and nitrides that we checked for their high values were 4 to 9 times too high."}, "notes": ["The crystal is taken as perfectly ordered, and any mixing of its elements on one kind of site, as in a solid solution, would usually lower the conductivity, and greatly if their masses differ widely.", "The conductivity is a mean over directions, for the perfect lattice as it is at 0 K, whether or not that survives to this temperature.", "The force constants were fitted to the forces in 56 randomly displaced supercells, without the long-range forces of Born charges, which need a gap.", "The forces are those of the ferrimagnetic state that was calculated, at 0 K. Heat that the spins carry is left out, and so is their scattering of phonons. That scattering would lower the lattice's part, above all where the spins are disordered.", "In r²SCAN the crystal has no gap, or one of under 0.1 eV. Heat that electrons carry, which is most of a good metal's, is left out, and so is their scattering of phonons. In our test, InAs, InSb and black phosphorus, whose calculated gaps are under 0.1 eV, came within 13% of their measured conductivities. Cu, TiC and θ-TaN came within 15% of the lattice's part in published calculations that have that scattering, but W was 4 times as high. Al was about 2 to 3.5 times as high as published even without it. TiN, HfN, TaC and NbC, which were checked for their high values, were 4 to 9 times as high as published lattice parts.", "The strongest bonds set the cubic forces' share, which says little of a loosely held atom.", "The carriers' medians are weighted by the heat that each mode carries, and that of the free path needn't be the product of the other two. These medians follow whichever modes still carry the heat, so more scattering can raise them.", "Branches are counted from the lowest at each wavevector.", "The phonons' mesh has 729 wavevectors, and a listed mode's share of the heat is that of all its equivalent wavevectors together. The modes nearest Γ also stand for the longer waves that the mesh misses, so their shares, and those of the lowest frequencies, depend on the mesh.", "Tunnelling between branches is in the conductivity, and is left out of the shares of the heat and of the medians.", "An element's sites are numbered in the order in which the structure lists them.", "The heat capacity and the diffusivity too are the vibrations' alone.", "The supercells' electrons are smeared by 0.2 eV, which weakens any anomaly that comes from the Fermi surface.", "Wavevectors q are in the reciprocal axes of the conventional cell.", "The remaining notes are on the crystal's structure and ground state.", "Without a U, r²SCAN can turn an insulating sulfide or selenide with moments into a metal, as r²SCAN did GaV₄S₈ in our tests, though most such metals had no gap in HSE06 either.", "r²SCAN can give a metal moments that are too large, or that the real one lacks, and can choose the wrong order."], "caution": "Some of these results are doubtful; see the notes after them.", "values": {"conductivity_W_per_m_K": 4.6, "isotopically_pure_conductivity_W_per_m_K": 4.6, "conductivity_in_100_nm_grains_W_per_m_K": 2.9, "frequency_below_which_heat_is_carried_in_100_nm_grains_cm-1": {"50%": 73, "90%": 197}, "percent_of_heat_by_the_lowest_three_branches_in_100_nm_grains": 74, "lattice_thermal_diffusivity_mm2_per_s": 2.1, "isochoric_heat_capacity_MJ_per_m3_K": 2.21, "heat_carriers": {"median_free_path_nm": 52, "median_speed_km_per_s": 3.2, "median_lifetime_ps": 14, "percent_of_heat_capacity_that_carries_half_the_heat": 0.53}, "frequency_below_which_heat_is_carried_cm-1": {"50%": 55, "90%": 164}, "percent_of_heat_by_frequency_cm-1": {"0 to 25": 7, "25 to 50": 38, "50 to 75": 26, "75 to 100": 11, "100 to 125": 4, "125 to 150": 4, "150 to 175": 3, "175 to 200": 3, "200 to 225": 2, "over 225": 4}, "percent_of_heat_by_branch": {"1": 22, "2": 34, "3": 28, "4": 1, "5": 2, "6": 1, "7 to 42": 13}, "modes_that_carry_the_most_heat": [{"branch": 3, "at": "q = (1/9, 1/9, 1/9)", "equivalent_wavevectors": 8, "frequency_cm-1": 41, "speed_km_per_s": 6.4, "lifetime_ps": 36, "percent_of_heat": 10.9}, {"branch": 2, "at": "q = (2/9, 2/9, 0)", "equivalent_wavevectors": 12, "frequency_cm-1": 38, "speed_km_per_s": 3.6, "lifetime_ps": 46, "percent_of_heat": 5.2}, {"branch": 2, "at": "q = (1/3, 1/9, 1/9)", "equivalent_wavevectors": 24, "frequency_cm-1": 42, "speed_km_per_s": 3.2, "lifetime_ps": 27, "percent_of_heat": 4.5}, {"branch": 1, "at": "q = (2/9, 0, 0)", "equivalent_wavevectors": 6, "frequency_cm-1": 27, "speed_km_per_s": 3.5, "lifetime_ps": 61, "percent_of_heat": 4.0}, {"branch": 2, "at": "q = (2/9, 0, 0)", "equivalent_wavevectors": 6, "frequency_cm-1": 27, "speed_km_per_s": 3.5, "lifetime_ps": 61, "percent_of_heat": 4.0}, {"branch": 3, "at": "q = (1/3, 1/9, 1/9)", "equivalent_wavevectors": 24, "frequency_cm-1": 74, "speed_km_per_s": 5.7, "lifetime_ps": 7.3, "percent_of_heat": 3.7}, {"branch": 2, "at": "q = (1/9, 1/9, 1/9)", "equivalent_wavevectors": 8, "frequency_cm-1": 20, "speed_km_per_s": 3.1, "lifetime_ps": 48, "percent_of_heat": 3.5}, {"branch": 1, "at": "q = (1/9, 1/9, 1/9)", "equivalent_wavevectors": 8, "frequency_cm-1": 20, "speed_km_per_s": 3.1, "lifetime_ps": 48, "percent_of_heat": 3.5}], "heat_capacity_weighted_anharmonic_linewidth_percent_of_frequency": 2.0, "cubic_forces_at_classical_thermal_displacements_percent_of_harmonic": 26, "four_phonon_percent_of_heat_carrying_phonons_scattering": 7, "tunnelling_percent_of_conductivity": 6}, "structure": {"cell": {"a": 10.049}, "sites": [["Mn", "4a", 0, 0, 0], ["Al", "4c", 0.25, 0.25, 0.25], ["Cr", "16e", 0.6279, 0.6279, 0.6279], ["S", "16e", 0.3822, 0.3822, 0.3822], ["S", "16e", 0.8648, 0.8648, 0.8648]], "relaxed_in": "r²SCAN", "starting_structure": "a guess, made by putting other elements into another crystal's structure, and relaxing or resizing it with learned potentials"}, "ground_state": {"method": "r²SCAN", "program": "dft", "energy_above_hull_meV_per_atom": 18, "magnetic_order": "ferrimagnetic"}, "notes_on_the_results": {"notes": ["Its phonons live so long that scattering by electrons, which is left out, may well dominate. So the conductivity may be several times too high, and fall too fast with temperature.", "The conductivity would be 7% higher without four-phonon scattering, and 1% lower in the relaxation-time approximation.", "Our own correction for the longest sound waves, which phono3py's mesh samples poorly, gives 14% of the conductivity.", "The grains' walls are taken to scatter every phonon. The conductivity in grains includes 0.29 W/(m K) of tunnelling, which was calculated again with the walls' scattering added to the modes' widths.", "Tunnelling isn't calculated again for the mean values without four-phonon scattering and with one isotope of each element, but is held at 0.30 W/(m K).", "By the fitted force constants, the lowest optical mode at Γ is 130 cm⁻¹, with 46% of its kinetic energy on Mn, 30% on S (19% on S2 and 11% on S1) and 23% on Cr; and the lowest mode of the waves that double the cell, at L, is 72 cm⁻¹, moving the atoms mostly across the wavevector, with 45% of its kinetic energy on S (28% on S2 and 17% on S1), 41% on Cr and 12% on Mn. A mode can be low because its atoms are heavy, so these shares needn't show which atom is held most loosely.", "A separate calculation of its harmonic spectrum, by frozen waves, found no imaginary mode at its own wavevectors.", "The remaining notes are on the crystal's structure and ground state.", "The ground state's Fermi level lies about 0.4 eV above a gap of about 1.1 eV, with 1 electron between them for every 14 atoms."]}, "run_times": {"this_property": ["Drawing of randomly displaced supercells: 2 s on 4 vCPUs (AMD EPYC).", "r²SCAN single point, 60 runs (spin-polarised): from 32 s (42 atoms, 24 k-points) to 3.5 min (70 atoms, 50 k-points) on 16 vCPUs, summing to 66 min.", "phono3py and FourPhonon, phonon Boltzmann transport with three-phonon scattering and randomly sampled four-phonon processes, after a fit of force constants to given forces (14 atoms, 729 three-phonon q-points): 1.8 min on 16 vCPUs (AMD EPYC).", "Together these used 18 vCPU-hours."]}}